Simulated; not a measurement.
{"formula": "Ag3Zn4", "space_group": "Immm", "property": "electric field gradients and quadrupole couplings", "method": {"name": "r²SCAN", "program": "dft", "known_error": "In our tests on 74 crystals, 83 quadrupole couplings of various elements lay typically 10% from the measured ones, and within 25% four times in five, though small ones can be far off."}, "notes": ["The gradients are for atoms at rest. Vzz is the tensor's principal value of largest size. A coupling is the size of eQVzz/h, for the isotope's tabulated quadrupole moment Q (Stone, IAEA, INDC(NDS)-0833, 2021). A site's number counts its element's sites in the structure's order."], "caution": "Some of these results are doubtful; see the notes after them.", "values": {"sites": {"Ag1": {"Vzz_1e21_V_per_m2": 2.33, "asymmetry": 0.17}, "Ag2": {"Vzz_1e21_V_per_m2": 2.33, "asymmetry": 0.07}, "Zn1": {"Vzz_1e21_V_per_m2": -0.92, "asymmetry": 0.47, "Vzz_axis": "along c (towards a neighbouring Ag)", "isotope": "67Zn", "quadrupole_coupling_size_MHz": 2.72, "highest_NQR_line_MHz": 0.783}, "Zn2": {"Vzz_1e21_V_per_m2": -0.24, "asymmetry": 0.04, "Vzz_axis": "along a (towards a neighbouring Zn)", "isotope": "67Zn", "quadrupole_coupling_size_MHz": 0.721, "highest_NQR_line_MHz": 0.216}}}, "structure": {"cell": {"a": 2.984, "b": 3.46, "c": 20.754}, "sites": [["Ag", "2a", 0, 0, 0], ["Ag", "4i", 0, 0, 0.1447], ["Zn", "4i", 0, 0, 0.2835], ["Zn", "4i", 0, 0, 0.4281]], "relaxed_in": "r²SCAN", "starting_structure": "a calculated one from the Alexandria database"}, "ground_state": {"method": "r²SCAN", "program": "dft", "energy_above_hull_meV_per_atom": 29, "magnetic_order": "none"}, "notes_on_the_results": {"notes": ["At Zn1, a coarser mesh of k-points changes the gradient by 6%.", "At Zn2, a coarser mesh of k-points changes the gradient by 20%.", "At Ag1 and Ag2, a coarser mesh of k-points may change the gradient by up to a quarter, or by 0.04 × 10²¹ V/m² where it is small.", "The remaining notes are on the crystal's structure and ground state.", "Started from a learned potential's guess instead, DFT relaxes the crystal into another form, with space group I4/mmm and 15.28 Å³ per atom, which is 4 meV per atom lower.", "Another structure of this formula, one from OQMD in space group P6_3/m, lies 11 meV per atom below the crystal."]}, "run_times": {"this_property": ["r²SCAN single point with electric field gradients, 2 runs (7 atoms): 14 s (2,352 k-points) and 36 s (3,888 k-points) on 16 vCPUs."]}}